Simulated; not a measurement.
{"formula": "Mg5Au2Zn", "space_group": "Pbam", "property": "optical response and colour of a metal", "method": {"name": "r²SCAN", "program": "dft", "known_error": "In our tests on 21 metals, its reflectance near 633 nm missed the measured one by 4 percentage points in the median, but by 19 to 28 in copper, TiN and AuAl₂, and in an earlier test by 38 in VN."}, "notes": ["The spectrum is that of independent particles, without local fields or spin–orbit coupling. The free electrons' damping isn't calculated, but taken as 0.1 eV. The transitions between bands are smeared by 0.1 eV, and their lifetimes, which would smooth peaks and dips, are left out.", "A reflectance is a flat surface's at normal incidence, and the colour is that of its mirror reflection in daylight. They and ε are means over polarisations. The film is free-standing and has that mean ε, and the sunlight is AM1.5G. The sphere is far smaller than the wavelength, and a value for a range is a mean over photon energy.", "r²SCAN puts the filled d bands of Au too high, so any transitions from them begin too low, in a true metal by some tenths of an eV.", "The lowest plasmon is taken as the first energy at which ε₁ rises through zero with an ε₂ under 2, or under 5 if that zero is sharp. The strongest peak of energy loss can lie far higher. Over 8 eV ε₁ often grazes zero, so the plasmon can be many eV wide, and another zero could have counted. Its energy hasn't been tested against measurement."], "values": {"unscreened_plasma_energy_of_free_electrons_eV": 6.32, "least_unscreened_plasma_energy_over_polarisations_eV": 6.13, "polarisation_of_plasmon_and_onset": "none, as they are those of the mean ε", "lowest_plasmon_eV": 11.08, "interband_onset_eV": null, "reflectance_percent": {"450 nm": 79, "550 nm": 80, "633 nm": 82, "650 nm": 82}, "permittivity_at_633_nm": {"ε1": -24, "ε2": 15}, "interband_ε2": {"0.5 eV": 147, "0.75 eV": 87, "1 eV": 56, "1.25 eV": 37, "1.5 eV": 22, "2 eV": 14, "3 eV": 6.0, "5 eV": 2.5}, "plasmonic_quality_−ε1/ε2_at_633_nm": 1.6, "colour_CIELAB": {"L*": 92, "a*": 1, "b*": 1, "C*": 1}, "sunlight_absorbed_by_an_opaque_piece_percent": 17, "daylight_through_a_10_nm_film_percent": 23, "width_of_hyperbolic_range_eV": 0.0, "absorption_of_a_small_sphere_in_water_um2_per_um3": {"400 to 700 nm": 11, "700 to 1350 nm": 1.8}, "mean_interband_ε2_from_800_to_2500_nm": 64}, "structure": {"cell": {"a": 5.819, "b": 11.245, "c": 4.461}, "sites": [["Mg", "2a", 0, 0, 0], ["Mg", "4g", 0.1112, 0.2647, 0], ["Mg", "4h", 0.1731, 0.6114, 0.5], ["Au", "4h", 0.1546, 0.8644, 0.5], ["Zn", "2c", 0, 0.5, 0]], "relaxed_in": "r²SCAN", "starting_structure": "a calculated one from the Alexandria database"}, "ground_state": {"method": "r²SCAN", "program": "dft", "energy_above_hull_meV_per_atom": 60, "magnetic_order": "none"}, "notes_on_the_results": {"notes": ["The free electrons' plasma energy is 6.32 eV (6.1 along a, 6.2 along b and 6.7 along c). With the transitions between bands, the lowest plasmon lies at 11.08 eV, where the mean ε₁ rises through zero and ε₂, with the free electrons' part, is 0.98.", "The mean ε₂ of the transitions between bands is already over 1 at 0.3 eV, the lowest energy that is looked at, so no onset is given. A clear window, in which it stays under 1 just above the plasmon, is looked for only where the plasmon lies under 5 eV.", "At 633 nm, depending on the polarisation, it reflects 83% along a, 82% along b and 80% along c, a contrast of 3 points.", "The absorption of a small sphere of it in water has no strong, clear peak between 0.5 and 5 eV, but rises to 210 μm² per μm³ by 5 eV. The sphere's plasmon needs ε₁ near −3.5 and a small ε₂."]}, "run_times": {"this_property": ["r²SCAN single point with independent-particle optics (16 atoms, 210 k-points, 105-point k-mesh for the optics, 189 bands, k·p interpolation between the k-points): 3.4 min on 4 vCPUs (Intel Xeon)."]}}